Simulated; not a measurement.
{"formula": "Ba2FeMoO6", "space_group": "Immm", "property": "surface energy and band edges", "of": {"face": "(1 1 2)", "termination": "2 O, with Ba2FeMoO2 at 1.36 Å beneath it as cut"}, "method": {"name": "r²SCAN+U (U = 2.5 eV on Fe and 2.7 eV on Mo) on a slab", "program": "dft"}, "notes": ["Those differ slightly, which adds to the error of any difference between the runs, and can by itself fail a check.", "The cut parts a slightly buckled plane of atoms, and a face that ends in the whole plane can have very different values.", "The cut breaks 25.7 Ba–O (2.85 to 2.89 Å) and 8.6 Fe–O (2.12 to 2.18 Å) bonds per nm², for the two new faces together.", "In the slab, the orbitals that have a U started from the crystal's own filling. The free atoms were slightly shaken. The outer ions' other fillings weren't searched, and one may lie lower.", "The slab is bare and stoichiometric. A learned potential (PET-OMat) chose its cut and starting positions, from which r²SCAN+U relaxed it.", "The remaining notes are on the crystal's structure and ground state.", "In our tests on oxides, the gap in r²SCAN with a U missed measured ones by 0.5 eV on average, and was about as often too wide as too narrow.", "r²SCAN+U can choose the wrong magnetic order, or give one to a crystal that really has none.", "With a U, an order of the d orbitals can distort a crystal far more than it really does."], "caution": "Some of these results are doubtful; see the notes after them.", "structure": {"cell": {"a": 5.69, "b": 5.764, "c": 8.213}, "sites": [["Ba", "4i", 0, 0, 0.2483], ["Fe", "2b", 0, 0.5, 0.5], ["Mo", "2d", 0.5, 0, 0.5], ["O", "4j", 0.5, 0, 0.2655], ["O", "8n", 0.2394, 0.2631, 0]], "relaxed_in": "r²SCAN+U (U = 2.5 eV on Fe and 2.7 eV on Mo)", "starting_structure": "a measured one from the Crystallography Open Database", "slab": {"atoms": 80, "thickness_A": 11.5, "surface_cell": {"a": 9.9, "b": 9.99, "gamma": 70.9}}}, "values": {"surface_energy_J_per_m2": null, "ionisation_energy_eV": null, "electron_affinity_eV": null}, "ground_state": {"method": "r²SCAN+U", "program": "dft", "energy_above_hull_meV_per_atom": 0, "magnetic_order": "antiferromagnetic"}, "notes_on_the_results": {"notes": ["The slab, or the cell that it's set against, may not have kept the crystal's state of spins and orbitals. So its figures are unreliable, and none is given as a value.", "The remaining notes are on the crystal's structure and ground state.", "The crystal's structure is within 0.1 Å of space group Fm-3m.", "The crystal's relaxation began in space group Fm-3m with 10 atoms in the primitive cell, and didn't keep that symmetry."], "on_the_method": {"known_error": "None applies, since it gives no value."}}, "run_times": {"this_property": ["The learned potential PET-OMat, first guess at the structure, which DFT may not use (20 atoms): 9 s on 4 vCPUs (AMD EPYC).", "The learned potential PET-OMat, screening and relaxations of candidate slabs, 4 runs: from 68 s (at most 96 atoms, 1 face) to 7.7 min (at most 200 atoms, 2 faces) on 16 vCPUs (Intel Xeon), summing to 13 min.", "r²SCAN+U relaxation in a fixed cell, 8 runs (spin-polarised): from 1.9 min (20 atoms, 108 k-points, 7 steps) to 21 min (80 atoms, 9 k-points, cell with vacuum, 13 steps) on 16 vCPUs (AMD EPYC), summing to 63 min.", "r²SCAN+U single point, 12 runs (spin-polarised): from 23 s (20 atoms, 100 k-points) to 7.4 min (60 atoms, 25 k-points, cell with vacuum) on 16 vCPUs (AMD EPYC), summing to 28 min.", "r²SCAN+U single point, 3 runs (spin-polarised, cell with vacuum): from 12 min (60 atoms, 100 k-points) to 37 min (100 atoms, 60 k-points) on 32 vCPUs (AMD EPYC), summing to 64 min.", "r²SCAN+U relaxation in a fixed cell, with its SCF unconverged (60 atoms, 12 k-points, spin-polarised, cell with vacuum, 5 steps): 1.7 h on 16 vCPUs (AMD EPYC).", "r²SCAN+U relaxation in a fixed cell (60 atoms, 12 k-points, spin-polarised, cell with vacuum, 12 steps): 1.7 h on 32 vCPUs (AMD EPYC).", "r²SCAN+U single point with band energies (20 atoms, 64 k-points, bands at 1 k-point, spin-polarised): 15 s on 16 vCPUs (AMD EPYC).", "r²SCAN+U single point with band energies (20 atoms, 30 k-points, bands at 1 k-point, spin-polarised): 23 s on 4 vCPUs (AMD EPYC).", "HSE06 single point with band energies (20 atoms, 30 k-points, bands at 3 k-points, spin-polarised): 99 s on 16 vCPUs (AMD EPYC).", "PBEsol+U single point, 2 runs (20 atoms, 15 k-points, spin-polarised): 12 to 15 s each on 4 vCPUs (AMD EPYC).", "PBEsol+U search for the lowest filling of the orbitals (20 atoms, 15 k-points, spin-polarised, light settings): 51 s on 4 vCPUs (AMD EPYC).", "HSE06 single point with band energies (20 atoms, 30 k-points, bands at 3 k-points, spin-polarised): 4.3 min on 16 vCPUs (AMD EPYC).", "Together these used 145 vCPU-hours.", "These runs were for 5 cuts of its faces together."]}}